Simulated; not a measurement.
{"formula": "Cd2GeAs4", "space_group": "Pnma", "property": "phonon-limited carrier mobility", "of": {"carriers": "holes"}, "method": {"name": "An attempt at the Boltzmann equation with all phonons and electron–phonon matrix elements in PBEsol at the structure given", "program": "ABINIT 10.8.3"}, "caution": "Some of these results are doubtful; see the notes after them.", "values": {"drift_mobility_300K_cm2_per_V_s": null}, "structure": {"cell": {"a": 7.293, "b": 7.466, "c": 12.738}, "sites": [["Cd", "8d", 0.0948, 0.0211, 0.1298], ["Ge", "4c", 0.4184, 0.25, 0.9184], ["As", "4c", 0.0944, 0.25, 0.9621], ["As", "4c", 0.1103, 0.25, 0.4219], ["As", "8d", 0.044, 0.5108, 0.675]], "relaxed_in": "r²SCAN", "starting_structure": "a measured one from the Crystallography Open Database"}, "ground_state": {"method": "r²SCAN", "program": "our DFT code", "energy_above_hull_meV_per_atom": 2, "magnetic_order": "none"}, "notes_on_the_results": {"notes": ["No value is given, since we calculate the scattering in PBEsol, in which this crystal's valence and conduction bands overlap or lie under 0.1 eV apart, or else meet once spin–orbit coupling is added.", "The remaining notes are on the crystal's structure and ground state.", "In r²SCAN, a gap as narrow as this crystal's is often half the real one, or less."], "on_the_method": {"known_error": "It leaves out defects, dopants, polarons and two-phonon scattering, and our tests, in which ten mobilities came out 0.7 to 3.2 times those measured, had no run that failed a check, as this one did."}}, "run_times": {"this_property": ["ABINIT, PBEsol search for band valleys with its ground state (28 atoms): 66 min on 32 vCPUs (Intel Xeon)."]}}